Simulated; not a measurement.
{"formula": "InGaThCl6", "space_group": "P-31c", "property": "spin–orbit splittings at the band edges", "method": {"name": "r²SCAN with spin–orbit coupling", "program": "dft", "known_error": "In our tests on 11 semiconductors with no atom heavier than tellurium, r²SCAN's split-off energies were typically 5% under the measured ones (in Carrier and Wei, arXiv:cond-mat/0403409), while its gaps are usually too narrow, and its spin splittings have had only one test against measurement (Sakano et al., arXiv:1205.3005)."}, "notes": ["The bands, and so the gap, were made self-consistent with spin–orbit coupling, with no atom moved.", "The crystal has an inversion, which with time reversal keeps every level twofold, so no band's spins are split.", "The remaining notes are on the crystal's structure and ground state.", "The gap of a halide in r²SCAN+rVV10 is typically 25 to 35% too narrow, by our tests."], "structure": {"cell": {"a": 7.508, "c": 12.189}, "sites": [["In", "2b", 0, 0, 0], ["Ga", "2c", "1/3", "2/3", 0.25], ["Th", "2d", "2/3", "1/3", 0.25], ["Cl", "12i", 0.028, 0.3769, 0.627]], "relaxed_in": "r²SCAN+rVV10", "starting_structure": "a calculated one from the Alexandria database"}, "values": {"r²SCAN_gap_without_the_coupling_eV": 3.45, "r²SCAN_gap_with_the_coupling_eV": 3.37, "valence_top_at": "Γ", "conduction_bottom_at": "Γ", "valence_spin_splitting_meV": 0, "valence_spin_splitting_coefficient_α_eV_Å": 0, "conduction_spin_splitting_meV": 0, "conduction_spin_splitting_coefficient_α_eV_Å": 0}, "ground_state": {"method": "r²SCAN+rVV10", "program": "dft", "energy_above_hull_meV_per_atom": 115, "magnetic_order": "none"}, "notes_on_the_results": {"notes": ["Without the coupling, neither edge is a threefold level that lies clear of the other bands, so no split-off energy is given."]}, "run_times": {"this_property": ["r²SCAN single point, 2 runs (18 atoms): 23 s (18 k-points) and 33 s (75 k-points) on 4 vCPUs (Intel Xeon).", "r²SCAN single point with band energies (18 atoms, 18 k-points, bands at 24 k-points): 14 s on 16 vCPUs (Intel Xeon).", "r²SCAN single point with band energies (18 atoms, 18 k-points, bands at 3 k-points): 16 s on 4 vCPUs (Intel Xeon).", "r²SCAN+SOC single point with band energies (18 atoms, 18 k-points, with a search for the band edges over many further k-points): 12 s on 16 vCPUs (Intel Xeon).", "Together these used 12 vCPU-minutes."]}}